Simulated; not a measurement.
{"fragment": "CH3CH2CH2CH2", "formula": "C4H9", "face": "θ-CuAl₂(101)", "about": "Part of a network of reactions for the thermal atomic layer deposition of CuAl2 on itself. The slab was cut from the crystal at rev-vdW-DF2's lattice (a = 6.044, c = 4.870 Å), and is 6.3 Å thick, with its lowest 42% of atoms held and Al and Cu outermost. In rev-vdW-DF2 its surface energy is 20% above that of the lowest face that was tried, (001), at chemical potentials midway between those of the film's equilibria with its two neighbouring solids. In rev-vdW-DF2's tests of this slab with Cl, CO and an adatom, a finer k-mesh than the energies' moved an energy of adsorption by up to 0.03 eV (2.5%), a wider cell (where the site was the same) by 0.01 eV (1.1%), and more held layers by 0.11 eV (10.4%), where the percentages are of those energies' mean size. By rev-vdW-DF2's static energies this ending would take up more Al even at the film's Al-poor limit, so a lone fragment here binds to a face that would probably be partly covered. The film is taken to be this form of the crystal, though it may grow in another, or be amorphous.", "method": "Plane-wave PAW DFT. rev-vdW-DF2 made the structures and vibrations, from starts that learned potentials proposed, and r²SCAN+rVV10, optB88-vdW and RPBE are single points on those structures. optB88-vdW is close kin to rev-vdW-DF2, so their agreement shows little, and RPBE has no dispersion, so it binds large fragments too weakly. A star marks what is adsorbed. Each fragment is alone in its cell on a clean face, where a film that grows is crowded and rough. Energies are electronic, with no zero-point energy unless they say so. The slab is Al48Cu24, with its lowest 30 atoms held, in a cell of 1.41 nm² by 25 Å, with a dipole correction. Its k-mesh is 2×2 shifted for structures and 3×3 shifted for energies, which are extrapolated from a Gaussian smearing of 0.2 eV. Each energy had a search for lower electronic states. rev-vdW-DF2's also tested for a magnet, and the other methods have spin only where it found one. Free molecules and solids were relaxed in rev-vdW-DF2 too, in cells and meshes of their own, and each method has one cutoff for them and the slab. Atoms count as bonded within 1.22 times the sum of their covalent radii plus 0.1 Å, and hollows of different stacking aren't told apart. Wavenumbers are with the slab held still, so by the reduced mass the stretch of a bond to one of its atoms is too low, by up to about half where that atom is much the lighter.", "search": "The learned potential PET-MAD relaxed 112 starts, which were made by docking it at random sites. It then tried 64 changes to the lowest. Another learned potential relaxed 144 more starts. DFT relaxed 5 of the proposed structures.", "known_errors": ["Against 9 binding energies of H, O and small molecules on Ru, Rh and Ir, derived from measurements, the mean absolute error was 0.33 eV (29% of the mean size) in rev-vdW-DF2, 0.49 (43%) in r²SCAN+rVV10, 0.33 (29%) in optB88-vdW and 0.29 (25%) in RPBE. In rev-vdW-DF2, all of them were too strong. RPBE's error is mostly that of NH₃ and two alkanes, which it binds too weakly or not at all. In rev-vdW-DF2, 7 differences between them of over 0.2 eV (0.61 on average) were 25% off, and 100% had the right sign. So rev-vdW-DF2 missed our pass mark (0.2 eV and 25%, with differences under 50% off and 85% right in sign). Trends between faces are barely tested. No measured case had a halogen, a precursor or a large ligand, or was on Mo or a compound.", "A random 75 early fragments were searched again, about three times as hard and from another seed. In rev-vdW-DF2 that found a state over 0.1 eV lower (3% of a mean formation energy) in 6 of them, by at most 0.8 eV. The larger ones among them had had about 50 to 65 starts on PET-MAD, where later ones have 112."], "formation_energy_eV": {"reaction": "4 CH4(g) → CH3CH2CH2CH2* + 3.5 H2(g)", "rev-vdW-DF2": 2.05, "r²SCAN+rVV10": 2.23, "optB88-vdW": 1.97, "RPBE": 3.16, "range": "1.19 eV, 51% of their mean size (0.26 eV without RPBE)", "signs": "agree"}, "in_rev-vdW-DF2": {"bonded": "C to 1 Al", "bonds_to_the_slab_Å": {"C1–Al(s)": [2.02]}, "own_bonds_Å": {"C1–C4": 1.53, "C4–C7": 1.53, "C7–C10": 1.52}, "bader_charge_e": -0.69, "bader_charges_e": {"C1": -0.65, "C4": 0.06, "C7": 0.05, "C10": 0.03}, "work_function_eV": {"clean": 4.6, "with_it": 4.43}, "largest_move_of_a_slab_atom_Å": 0.13, "structure_Å": "C1 0.00 0.00 1.88; H2 0.84 -0.72 1.96; H3 0.43 0.99 2.14; C4 -1.13 -0.40 2.84; H5 -2.01 0.26 2.69; H6 -0.80 -0.24 3.88; C7 -1.56 -1.85 2.68; H8 -0.69 -2.51 2.87; H9 -1.84 -2.03 1.61; C10 -2.73 -2.24 3.57; H11 -3.00 -3.30 3.44; H12 -2.48 -2.09 4.64; H13 -3.62 -1.64 3.35; Al(s) -0.62 0.30 -0.02"}, "run_times": ["a search for a fragment's poses with the learned potential PET-MAD (85 atoms): 580 s on 16 vCPUs (Intel Xeon).", "relaxations with a learned potential, and not DFT (85 atoms): 30 s on one shared H100.", "rev-vdW-DF2 relaxation of a slab, 6 runs (72 to 85 atoms): 53 to 542 s each on 16 vCPUs (AMD EPYC, Intel Xeon).", "rev-vdW-DF2 single point on a slab, with a search for lower electronic states, 3 runs (72 to 85 atoms): 18 to 393 s each on 16 vCPUs (AMD EPYC, Intel Xeon).", "r²SCAN+rVV10 single point on a slab, with a search for lower electronic states, 2 runs (72 to 85 atoms): 130 to 322 s each on 16 vCPUs (AMD EPYC, Intel Xeon).", "optB88-vdW single point on a slab, with a search for lower electronic states, 2 runs (72 to 85 atoms): 32 to 181 s each on 16 vCPUs (Intel Xeon).", "RPBE single point on a slab, with a search for lower electronic states, 2 runs (72 to 85 atoms): 27 to 59 s each on 16 vCPUs (AMD EPYC).", "rev-vdW-DF2 force constants of an adsorbate by finite differences in the DFT code, 3 runs (85 atoms): 344 to 521 s each on 16 vCPUs (AMD EPYC)."]}